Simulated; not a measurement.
{"formula": "Mg30NiAlO32", "space_group": "P4/mmm", "property": "orbital make-up of the electronic states", "method": {"name": "r²SCAN+U (U = 2.4 eV on Ni), with Löwdin's projections of the states", "program": "our DFT code", "known_error": "In our tests on eleven compounds of Cr to Ni, VASP's U, which acts on other orbitals than our DFT code's, gave the d states 1 to 9 points more of the valence edge, in one made the lowest empty state another band's, and moved the d states' centre up by up to 0.4 eV and the anion's p down by up to 0.6 in the five where those were compared, while another choice of orbitals often changes a share by 10 to 60% of itself."}, "notes": ["Our DFT code projects the states on free atoms' orbitals, made orthogonal by Löwdin's method, and our own script averages over energy, so counts and shares are approximate.", "A shell's centre is the mean energy of the middle 80% of its filled states, over all its element's atoms, and its marks are the means around their 10% and 90% points. Its count includes its share of the bonds, so a formally empty shell has one too.", "What a shell has below the lowest energy that is counted, as in the 2s bands of N, O and F, is left out, so its count can be short.", "Energies are from the valence-band top, and states are counted down to −12 eV. A shell may have gaps between its marks, so its centre is a mean and needn't be a level. Weight in a distant band can pull a mark far out, and the centre too.", "The U lowers the filled states of the shell that it acts on and raises the empty ones, so these figures depend on its size.", "The shares of the highest filled and the lowest empty state are means over any states that are degenerate with them. Those within 0.3 eV can differ, since a flatter band nearby can outweigh that state.", "The remaining notes are on the crystal's structure and ground state.", "In our tests on oxides, the gap in r²SCAN with a U missed measured ones by 0.5 eV on average, and was about as often too wide as too narrow.", "r²SCAN+U can choose the wrong magnetic order, or give one to a crystal that really has none."], "caution": "Some of these results are doubtful; see the notes after them.", "structure": {"cell": {"a": 8.423, "c": 8.372}, "sites": [["Mg", "1a", 0, 0, 0], ["Mg", "1c", 0.5, 0.5, 0], ["Mg", "2e", 0, 0.5, 0.5], ["Mg", "2f", 0, 0.5, 0], ["Mg", "4j", 0.2488, 0.2488, 0], ["Mg", "4k", 0.2461, 0.2461, 0.5], ["Mg", "8s", 0.2476, 0, 0.2529], ["Mg", "8t", 0.2485, 0.5, 0.25], ["Ni", "1b", 0, 0, 0.5], ["Al", "1d", 0.5, 0.5, 0.5], ["O", "2g", 0, 0, 0.2439], ["O", "2h", 0.5, 0.5, 0.2632], ["O", "4i", 0, 0.5, 0.2494], ["O", "4l", 0.2514, 0, 0], ["O", "4m", 0.2677, 0, 0.5], ["O", "4n", 0.2531, 0.5, 0], ["O", "4o", 0.2676, 0.5, 0.5], ["O", "8r", 0.2505, 0.2505, 0.2505]], "relaxed_in": "r²SCAN+U (U = 2.4 eV on Ni)", "starting_structure": "a calculated one from the Materials Project"}, "values": {"filled_shells": {"Ni 3d": {"electrons_per_atom": 8.9, "centre_eV": -1.88, "lower_mark_eV": -4.5, "upper_mark_eV": -0.5}, "Al 3p": {"electrons_per_atom": 0.7, "centre_eV": -8.01, "lower_mark_eV": -8.6, "upper_mark_eV": -6.2}, "O 2p": {"electrons_per_atom": 5.5, "centre_eV": -6.17, "lower_mark_eV": -8.2, "upper_mark_eV": -4.9}}, "shares_within_0.3_eV_of_the_valence_band_top_percent": {"Ni 3d": 87, "O 2p": 11, "the rest": 3}, "shares_within_0.3_eV_of_the_conduction_band_bottom_percent": {"O 2p": 3, "the rest": 96}, "shares_of_the_highest_filled_state_percent": {"Ni 3d": 87, "O 2p": 12, "the rest": 2}, "shares_of_the_lowest_empty_state_percent": {"the rest": 99}, "other_spins_edge_below_the_valence_band_top_eV": 0.84, "other_spins_edge_above_the_conduction_band_bottom_eV": 0.0, "top_and_bottom_have_opposite_spins": true}, "ground_state": {"method": "r²SCAN+U", "program": "our DFT code", "energy_above_hull_meV_per_atom": 42, "magnetic_order": "ferromagnetic", "kind_of_order_is_decided_in_this_method": false}, "notes_on_the_results": {"notes": ["The rest of the states lies in shells that aren't named, such as most elements' outer s, or in no orbital, as between the atoms. At the conduction-band bottom it is so large that the named shells are a poor description. Most metals' empty p shells aren't projected on, so their neighbours' counts and shares take in part of that weight.", "The remaining notes are on the crystal's structure and ground state.", "The lowest calculated mixture of competing phases rests on the fitted energy of Ni, with which that metal's compounds are usually off by 0.1 eV for each of its atoms, and seldom by over 0.3. Alloys and other metal-rich compounds of Ni are left out in r²SCAN+U, and one of them might lower the mixture.", "The magnetic order is undecided, since the lowest states are too close to rank with confidence. The spins lie 8.4 Å or more apart and hardly couple, so they would be paramagnetic at all but the lowest temperatures.", "The electrons with a U may settle in several states, and this is the lowest that a search found in this cell."]}, "run_times": {"this_property": ["Our DFT code, r²SCAN+U single point with density of states (64 atoms, 3×3×3 k-mesh, 7×7×7 k-mesh for the density of states, spin-polarised): 2.6 min on 16 vCPUs (Intel Xeon)."]}}